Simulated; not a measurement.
{"formula": "La2Pt2Zn3", "space_group": "C2/m", "property": "orbital make-up of the electronic states", "method": {"name": "r²SCAN, with Löwdin's projections of the states", "program": "our DFT code", "known_error": "In our tests on 61 crystals, our DFT code and VASP agreed within 0.05 eV on a centre and 1 point on a share nine times in ten, but another choice of orbitals often changes a share by 10 to 60% of itself, and typically moves a centre by 0.1 eV, or by 0.3 for an early metal's d and 0.7 for a metal's p."}, "notes": ["Our DFT code projects the states on free atoms' orbitals, made orthogonal by Löwdin's method, and our own script averages over energy, so counts and shares are approximate.", "A shell's centre is the mean energy of the middle 80% of its filled states, over all its element's atoms, and its marks are the means around their 10% and 90% points. Its count includes its share of the bonds, so a formally empty shell has one too.", "In our tests against measurement (in arXiv:1505.05245 and arXiv:2007.11150), r²SCAN put the d states of Zn and Cd 1.6 to 3.2 eV too high.", "Energies are from the Fermi level, and states are counted down to −12 eV, or −17 for La 5d and Zn 3d. A shell may have gaps between its marks, so its centre is a mean and needn't be a level. Weight in a distant band can pull a mark far out, and the centre too.", "Densities of states are of both spins, and are converged to about 5%, except beside narrow peaks and in dips. Those at the Fermi level are averaged over about 0.1 eV, so beside a steep edge they take in its tail.", "The rest of the states lies in shells that aren't named, such as most elements' outer s, or in no orbital, as between the atoms. Most metals' empty p shells aren't projected on, so their neighbours' counts and shares take in part of that weight.", "The d shell of La is wide enough to take in part of the neighbours' states, so its weight in the filled states and at the Fermi level can be too high.", "The f shell of La is empty in the free atom, so its count is mixed in from other states, and its weight in the filled states and at the Fermi level depends much on the projection.", "These states are calculated without spin–orbit coupling, which would split Pt 5d."], "values": {"filled_shells": {"La 5d": {"electrons_per_atom": 2.5, "centre_eV": -2.58, "lower_mark_eV": -5.9, "upper_mark_eV": -0.3}, "La 4f": {"electrons_per_atom": 0.2, "centre_eV": -2.12, "lower_mark_eV": -4.7, "upper_mark_eV": -0.3}, "Pt 5d": {"electrons_per_atom": 9.1, "centre_eV": -3.57, "lower_mark_eV": -5.0, "upper_mark_eV": -2.4}, "Zn 3d": {"electrons_per_atom": 10.0, "centre_eV": -7.42, "lower_mark_eV": -7.7, "upper_mark_eV": -7.1}}, "states_at_the_fermi_level_per_eV_per_atom": 0.45, "mean_states_per_eV_per_atom_in_ranges_from_the_fermi_level": {"−1.5 to 0 eV": 0.43, "−0.3 to 0 eV": 0.46, "0 to 0.3 eV": 0.51, "0 to 1.5 eV": 0.6}, "shares_at_the_fermi_level_percent": {"La 5d": 50, "Pt 5d": 10, "La 4f": 6, "Zn 3d": 1, "the rest": 34}, "states_at_the_fermi_level_per_eV_per_atom_of_its_element": {"La 5d": 0.79, "La 4f": 0.089, "Pt 5d": 0.15, "Zn 3d": 0.008}}, "structure": {"cell": {"a": 10.38, "b": 4.213, "c": 7.319, "beta": 114.61}, "sites": [["La", "4i", 0.359, 0, 0.2406], ["Pt", "4i", 0.3614, 0, 0.8003], ["Zn", "2a", 0, 0, 0], ["Zn", "4i", 0.1393, 0, 0.434]], "relaxed_in": "r²SCAN", "starting_structure": "a calculated one from the Alexandria database"}, "ground_state": {"method": "r²SCAN", "program": "our DFT code", "energy_above_hull_meV_per_atom": 45, "magnetic_order": "none"}, "notes_on_the_results": {"notes": ["Within 1.5 eV of the Fermi level the density of states, per eV and atom and averaged over about 0.1 eV, is highest (0.79) at the upper end of that range. Within 1.5 eV of the Fermi level it is lowest (0.37) at −1.10 eV."]}, "run_times": {"this_property": ["Our DFT code, r²SCAN single point with density of states (7 atoms, 9×9×9 k-mesh, 17×17×17 k-mesh for the density of states): 62 s on 16 vCPUs (AMD EPYC)."]}}